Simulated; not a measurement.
{"formula": "Mg10Ir19B16", "space_group": "I-43m", "property": "relaxed structure and formation energy", "method": {"name": "r²SCAN", "program": "our DFT code", "known_error": "On alloys and other crystals with few anions or none in our tests, it missed measured formation enthalpies by 0.05 eV per atom and volumes by 1.5% on average. Its competing phases and elements may have used one too. Put on one zero, their energies agreed within 0.13 meV per atom in nine of ten, but about one magnetic run in fifty ended in another state."}, "notes": ["A learned potential took the relaxation's first steps, and DFT finished it. No distortion of lower symmetry was looked for, except any that an order of spins or orbitals brings, so the crystal may be unstable against one.", "The values with spin–orbit coupling rest on a further run, with no atom moved. All the others leave it out. In our tests on six compounds, our DFT code and VASP differed by 0.01 eV per atom on average in the coupling's effect on the formation energy.", "The hull is built from a list of measured and predicted phases of these elements, in the same method. Most of those were relaxed by a learned potential and then loosely by DFT, which in a few left the potential's cell as it was.", "In our tests the cohesive energies of 22 transition metals missed by 0.4 eV per atom on average, and a compound carries its elements' errors in proportion.", "The states at the Fermi level are averaged over about 0.1 eV.", "A label such as Mg1 counts that element's sites, in the structure's order.", "The formation energy is relative to hcp Mg, fcc Ir and α-rhombohedral B.", "Our list of phases has no other structure of this formula, so none was compared."], "structure": {"cell": {"a": 10.568}, "sites": [["Mg", "8c", 0.1676, 0.1676, 0.1676], ["Mg", "12e", 0.3459, 0, 0], ["Ir", "2a", 0, 0, 0], ["Ir", "12d", 0.25, 0.5, 0], ["Ir", "24g", 0.2481, 0.2481, 0.4304], ["B", "8c", 0.3886, 0.3886, 0.3886], ["B", "24g", 0.1634, 0.1634, 0.5879]], "relaxed_in": "r²SCAN", "before_relaxation": {"source": "a calculated one from the Materials Project", "space_group": "I-43m", "cell": {"a": 10.586}, "sites": [["Mg", "8c", 0.1668, 0.1668, 0.1668], ["Mg", "12e", 0.3472, 0, 0], ["Ir", "2a", 0, 0, 0], ["Ir", "12d", 0.25, 0.5, 0], ["Ir", "24g", 0.2481, 0.2481, 0.4303], ["B", "8c", 0.3887, 0.3887, 0.3887], ["B", "24g", 0.1637, 0.1637, 0.588]]}}, "values": {"formation_energy_eV_per_atom": -0.521, "energy_above_hull_meV_per_atom": 0, "cohesive_energy_eV_per_atom": 6.11, "band_gap_eV": 0.0, "states_at_fermi_level_per_eV_per_atom": 0.26, "unenhanced_sommerfeld_coefficient_mJ_per_K2_per_mol_of_atoms": 0.61, "density_g_per_cm3": 11.45, "volume_Å3_per_atom": 13.12, "magnetic_order": "none", "formation_energy_with_spin_orbit_eV_per_atom": -0.501, "band_gap_with_spin_orbit_eV": 0.0, "states_at_fermi_level_with_spin_orbit_per_eV_per_atom": 0.26, "dimensions_of_bonding": 3, "is_polar": false, "nearest_neighbours_Å": {"Ir–B": 2.04, "Mg–B": 2.54}, "neighbours": {"Mg1": "6 B (3 at 2.66 and 3 at 3.07 Å), 7 Ir (3 at 2.81, 3 at 3.03 and 1 at 3.07 Å) and 3 Mg at 3.13 Å [MgB₆ trigonal prism]", "Mg2": "4 B (2 at 2.54 and 2 at 2.99 Å, the nearest two 148° apart), 8 Ir (4 at 2.94 and 4 at 3.10 Å) and 3 Mg (2 at 3.13 and 1 at 3.26 Å) [2 more B at 3.54 Å]", "Ir1": "4 B at 2.04 Å and 4 Mg at 3.07 Å [IrB₄ tetrahedron]", "Ir2 and Ir3": "4 B at 2.09 to 2.17 Å, 4 Ir at 2.72 to 2.73 Å and 4 Mg at 2.81 to 3.10 Å", "B1": "4 Ir (1 at 2.04 and 3 at 2.15 Å) and 6 Mg (3 at 2.99 and 3 at 3.07 Å)", "B2": "5 Ir (1 at 2.09, 2 at 2.16 and 2 at 2.17 Å) and 2 Mg at 2.54 and 2.66 Å"}, "lowest_mixture_of_other_formulas": [{"formula": "MgIr2B2", "space_group": "Fddd", "share_of_atoms": 0.691, "formation_energy_eV_per_atom": -0.491, "structure_is_by_analogy": true}, {"formula": "Mg6Ir11B6", "space_group": "Pmmm", "share_of_atoms": 0.284, "formation_energy_eV_per_atom": -0.522, "structure_is_by_analogy": true}, {"formula": "Mg2Ir2B", "space_group": "Immm", "share_of_atoms": 0.025, "formation_energy_eV_per_atom": -0.568, "structure_is_by_analogy": true}], "energy_above_that_mixture_meV_per_atom": -19}, "measured": ["Measured: Sommerfeld coefficient 1.16 mJ/(K²·mol of atoms).", "Measured: band gap 0 eV (a metal, no gap)."], "notes_on_the_results": {"notes": ["The relaxed crystal is itself among the listed phases, one from the Materials Project, and the Materials Project or the COD lists a sample in its space group.", "No lower state came from starting with parallel spins."]}, "run_times": {"relaxation_and_ground_state": ["The learned potential PET-MAD, first guess at the structure, which DFT may not use (45 atoms): 13 s on 4 vCPUs (Intel Xeon).", "Our DFT code, r²SCAN single point, 2 runs (45 atoms): 36 s (4×4×4 k-mesh, light settings) and 68 s (3×3×3 k-mesh, spin-polarised) on 4 vCPUs (AMD EPYC).", "Our DFT code, r²SCAN single point, 3 runs (45 atoms): from 24 s (4×4×4 k-mesh, spin-polarised, light settings) to 30 s (6×6×6 k-mesh) on 16 vCPUs (AMD EPYC), summing to 81 s.", "Our DFT code, r²SCAN relaxation (45 atoms, 4×4×4 k-mesh, 6 steps): 36 s on 16 vCPUs (AMD EPYC).", "Our DFT code, r²SCAN single point with band energies (45 atoms, 5×5×5 k-mesh, bands at 32 k-points): 54 s on 16 vCPUs (AMD EPYC).", "Our DFT code, r²SCAN single point with density of states (45 atoms, 32 k-points, 256-point k-mesh for the density of states): 29 s on 16 vCPUs (AMD EPYC).", "Our DFT code, r²SCAN+SOC single point with density of states (45 atoms, 32 k-points, 256-point k-mesh for the density of states): 1.8 min on 16 vCPUs (AMD EPYC).", "Together these used 90 vCPU-minutes."]}}